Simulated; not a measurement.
{"formula": "Na2Ni2ZrS4", "space_group": "P-1", "property": "refractive index and optical absorption", "method": {"name": "r²SCAN by independent particles, moved to HSE06's gap, without excitons, local fields, phonons or spin–orbit coupling", "program": "dft", "known_error": "We have no test on magnets, and in our tests on 54 other crystals with direct gaps over 1.2 eV, it missed the refractive index measured below the gap by 3% on average."}, "notes": ["HSE06 can open a false gap in a magnetic chalcogenide, pnictide or intermetallic compound of V, Cr, Fe, Co or Ni that is really a metal, or make a real gap far too wide: in one of our tests three times the measured one.", "The onsets share the error of HSE06's gap. In our tests on 44 magnetic insulators of 3d metals, HSE06 missed the measured gap, mostly an edge of absorption, by 0.7 eV on average, and was usually too wide.", "The remaining notes are on the crystal's structure and ground state.", "r²SCAN's large moments can open a gap in a chalcogenide or pnictide of Fe, Co or Ni that is really a metal, as FeSe is, though a real gap may also be over twice as wide.", "r²SCAN can choose the wrong magnetic order, or give one to a crystal that really has none."], "caution": "Some of these results are doubtful; see the notes after them.", "structure": {"cell": {"a": 3.652, "b": 7.017, "c": 7.047, "alpha": 110.46, "beta": 91.24, "gamma": 104.84}, "sites": [["Na", "2i", 0.1347, 0.267, 0.5572], ["Ni", "2i", 0.3426, 0.6278, 0.0025], ["Zr", "1a", 0, 0, 0], ["S", "2i", 0.1925, 0.4081, 0.2], ["S", "2i", 0.488, 0.9651, 0.2445]], "relaxed_in": "r²SCAN", "starting_structure": "a calculated one from the Alexandria database"}, "values": {"refractive_index_at_long_wavelengths": 3.44, "electronic_permittivity": 11.8, "refractive_index_at_589_nm": 3.11, "refractive_index_at_589_nm_by_polarisation": {"at 43° from c": 2.66, "at 32° from a": 2.83, "at 38° from b": 3.75}, "birefringence_at_long_wavelengths": 1.437, "birefringence_at_589_nm": 1.087, "abbe_number": null, "onset_of_direct_absorption_at_1_per_μm_eV": 0.87, "onset_above_band_gap_eV": 0.17, "onset_of_direct_absorption_at_10_per_μm_eV": 0.93, "direct_absorption_at_589_nm_per_μm": 11, "efficiency_of_an_ideal_solar_cell_0.5_μm_thick_by_direct_absorption_percent": 20.6}, "ground_state": {"method": "r²SCAN", "program": "dft", "energy_above_hull_meV_per_atom": 69, "magnetic_order": "antiferromagnetic"}, "notes_on_the_results": {"notes": ["Every transition is moved up by 0.58 eV, which makes the least direct gap 0.73 eV, as in HSE06. The band gap in HSE06 is 0.70 eV, and without phonons nothing is absorbed between the two.", "The transition across r²SCAN's least direct gap is forbidden or nearly so: its Kane energy 2|p|²/m is under 0.01 eV. The first transition at that point whose mean Kane energy is 1 eV or more lies 2.35 eV higher.", "Some polarisation reaches 1 per μm at 0.86 eV, and at 1.13 eV all of them do, a spread of 0.27 eV. The first polarisation lies at 8° from b and the last perpendicular to the ab plane, 88° apart.", "Up to 8 eV, the mean ε₂, smoothed by 0.1 eV, has peaks of 8.0 at 1.0 eV, 10 at 1.5 eV, 8.4 at 2.4 eV and 7.3 at 6.6 eV.", "Light of 589 nm lies above the direct gap, so the index there is the real part of a complex one, which we haven't tested and which can change fast with the wavelength. The mean index rises by 0.2615 from 656 to 486 nm, for an Abbe number of 8.1, which doesn't count, since the crystal absorbs at or near those wavelengths.", "Sunlight (AM1.5G) offers 60.5 mA/cm² above the band gap of 0.70 eV, of which a film 500 nm thick on a mirror, with no reflection at its front, absorbs 52.7. With only the radiative loss of a perfect absorber with that gap, a film's efficiency would be 20.6%. That is as uncertain as the absorption near the edge.", "The shift exceeds the gap that it corrects, so the strength of the absorption near the edge is uncertain. Where that absorption is strong, the index is uncertain too, even at long wavelengths. In a magnet one shift for all transitions is crude, and those within an ion's own shell, which colour many such crystals, are missing.", "The remaining notes are on the crystal's structure and ground state.", "The crystal's relaxation began in space group C2/m with 9 atoms in the primitive cell, and didn't keep that symmetry.", "Against the structure on which the magnetic orders were first compared, the lowest one's relaxation strains the crystal by up to 1.3% and shifts atoms by up to 0.11 Å."]}, "run_times": {"this_property": ["HSE06 single point with band energies, 3 runs (18 atoms, 3×3×3 k-mesh, spin-polarised): from 44 s (bands at 7 k-points) to 3.1 min (bands at 11 k-points) on 16 vCPUs, summing to 6.9 min.", "PBEsol+U single point, 2 runs (18 atoms, 8 k-points, spin-polarised): 13 to 14 s each on 4 vCPUs (Intel Xeon).", "PBEsol+U search for the lowest filling of the orbitals (18 atoms, 8 k-points, spin-polarised, light settings): 67 s on 4 vCPUs (Intel Xeon).", "r²SCAN single point with independent-particle optics (18 atoms, 384 k-points, 185 bands, k·p interpolation between the k-points, spin-polarised): 2.4 min on 16 vCPUs (AMD EPYC).", "r²SCAN single point with independent-particle optics (18 atoms, 384 k-points, 1 k-point for the optics, 52 empty bands, spin-polarised): 4.4 min on 16 vCPUs (Intel Xeon).", "Together these used 3.7 vCPU-hours."]}}